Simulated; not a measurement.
{"subject": "cubic SrTiO₃ with Ta on 12.5% of the Ti sites (2.1×10²¹ cm⁻³)", "series": ["Dopants on 12.5% of the Ti sites of cubic SrTiO₃ (2.1×10²¹ cm⁻³)", "Ta on Ti in cubic SrTiO₃"], "host": {"name": "cubic SrTiO₃", "space_group": "Pm-3m", "conventional_vectors_ang": {"a": [3.907, 0.0, 0.0], "b": [0.0, 3.907, 0.0], "c": [0.0, 0.0, 3.907]}, "about": "Its lattice was relaxed beforehand in our DFT code, with r²SCAN. It's kept cubic, as at room temperature, though its octahedra would turn at 0 K.", "conduction_edge_at": "Γ", "valence_edge_at": "R"}, "cell": {"about": "One neutral dopant in a periodic cell with the undoped lattice, so the dopants form an ordered array, all of them substitutional, with no pairs, clusters or compensating defects. It doesn't show whether so much can be dissolved, or how much of it would be active in a real sample. In particular, one neutral dopant can't form a negative DX centre by taking another's electron.", "formula": "Sr8Ti7O24Ta", "nearest_dopants_apart_ang": 7.8, "vectors_ang": [[7.813, 0.0, 0.0], [0.0, 7.813, 0.0], [0.0, 0.0, 7.813]]}, "structure": {"method": "r²SCAN in VASP 6.6.1 (our patched build), on a k-mesh of 4×4×4, shifted off Γ, with our own optimiser. PBEsol first relaxed 6 starts with no symmetry in a cell of 80 atoms: the dopant on its site, with its neighbours moved out or in, with a bond broken in either of two ways, and shaken. r²SCAN then relaxed the lowest few there, each with the symmetry that it nearly had, and the best once more with no symmetry and a bond stretched. The lowest, and up to three others that might be lower at this concentration, were then relaxed in this cell. A form with less symmetry is taken only if it's lower by about 0.03 eV. In r²SCAN, a dopant whose valence differs from the replaced atom's began with a moment, and unless one is given lost it, or was lower without it. A hybrid's own relaxation, which wasn't run, might trap a carrier that this leaves free.", "site": "Ti site, beside 6 O", "point_group": "m-3m", "keeps_the_site's_symmetry": true, "dopant's_move_ang": 0.0, "bonds_ang": ["O 1.959", "O 1.959", "O 1.959", "O 1.959", "O 1.959", "O 1.959"], "the_replaced_atom's_bonds_ang": ["O 1.953", "O 1.953", "O 1.953", "O 1.953", "O 1.953", "O 1.953"], "atoms_near_the_dopant_ang": ["Ta 0.000 0.000 0.000", "O -1.959 0.000 0.000", "O 0.000 -1.959 0.000", "O 0.000 0.000 -1.959", "O 0.000 0.000 1.959", "O 0.000 1.959 0.000", "O 1.959 0.000 0.000", "Sr -1.987 -1.987 -1.987", "Sr -1.987 -1.987 1.987", "Sr -1.987 1.987 -1.987", "Sr -1.987 1.987 1.987", "Sr 1.987 -1.987 -1.987", "Sr 1.987 -1.987 1.987", "Sr 1.987 1.987 -1.987", "Sr 1.987 1.987 1.987"], "notes": ["Some starts went lower by distorting the host throughout the cell, and those forms weren't taken."]}, "lattice_strain": {"method": "r²SCAN in VASP 6.6.1 (our patched build): the doped cell's stress, less the undoped cell's and corrected for the plane waves' cutoff and the forces left on its atoms, over the host's stiffness. This is the strain that would free the cell, to first order, averaged over the dopant's orientations. It includes the free carriers' own effect. The bands below are at the undoped lattice, and the gap's further change is the undoped host's under this strain, in r²SCAN.", "known_error": "Against measured lattices, for 17 dopants in Si, Ge, diamond, GaAs, GaSb and two oxides, the median error in the strain over the dopants' density was 0.25 Å³, or 9%, with every sign right, which passed our check. In those oxides, Nb's in SrTiO₃ was 1% too large, and Sn's in In₂O₃ 37% too small. It has no layered host.", "mean_linear_strain_percent": 0.481, "linear_strain_over_the_dopants'_density_ang3": 2.29, "gap's_further_change_eV": -0.032}, "bands": {"method": "Each method is a self-consistent run in VASP 6.6.1 (our patched build) on the structure above, with a Gaussian smearing of 0.08 eV and no spin–orbit coupling. Our own script unfolds its orbitals by projecting them on the host's Bloch states. A doped cell's band edge is where most of the weight of the host's edge state has gone, so the dopant's own states may lie in the gap beyond it. Where the dopant splits degenerate states, an edge or valley is the mean of those that fold onto one k-point of the cell. Changes are from the same cell with no dopant, and an edge's own shift is against the mean potential at the cores of the host's atoms beyond the dopant's neighbours. A share on an atom is that of the weight within all the atoms' spheres. Carriers count as free where over half of their orbital (or 35%, if that gives a whole number of them) lies on the host's few states nearest the edge, or nearly all on its nearest dozen, and the edge itself holds some. Two filled orbitals that share one such state evenly count as one. The plane waves reach 430 eV, with the PAW files O_GW, Sr_sv, Ta_pv and Ti_sv. The undoped host's Fermi surface for that many carriers comes from fine k-meshes of its primitive cell, in the same method, at 0 K, and gives the rigid bands' values. The unfolded band's shift and slope at 2 pairs of k-points then give the values with the dopant, and those with the same carriers in a uniform background in its place. Those points lie away from the array's Bragg planes, on HSE06's surface for the nearest of 0.5, 1, 2 or 3 carriers in the cell. An ordered array also slows an orbital just by mixing in the host's states that it folds nearby, as a random alloy wouldn't. So the slope is divided by that which the same mixture of up to 14 of the nearest would have in the rigid bands. The Fermi level and the edges keep the array's repulsion between those states, except among nearly level ones, whose mean is taken. The optical mass is ne²/ε₀ωp², with ωp unscreened, so a measured plasma edge lies lower by about √ε∞. It has no enhancement by phonons. None of these functionals has the carriers' dynamical screening, which narrows a real doped crystal's gap, and only the hybrid has part of their exchange. The array folds host states near the conduction edge onto each other, and the dopant's self-consistent potential mixes them. The scattering potential is the root-mean-square matrix element between those that first become nearly level, about 0.09 eV from the edge and 0.80 Å⁻¹ apart, times the cell's volume. Where a second band is nearly level at the same wavevector, the mean includes the element with it too, which may be zero by symmetry. In the Born approximation the rate of scattering between them goes as its square. It isn't a mobility, and says nothing of scattering between other states. It's left out where the dopant mixes them strongly with further levels. Levels are from the doped cell's valence edge, and their ranges are over the k-points that were run. The dopant's own are the states with over a quarter of their weight on it, within the energies that were looked at.", "known_error": "The masses missed our check against measured plasma energies: for 10 pairs of host and dopant, HSE06's median error was 32%, and the meta-GGAs' 19 to 34%. In HSE06, Mo in In₂O₃ got no mass, and counts as a miss. P in Ge was within 1%, Sn in In₂O₃ about 10% too light, C in GaAs 45% too heavy, and Nb in SrTiO₃ 65% too light. Two labs' masses for Al in ZnO themselves differ by a factor of 1.8. The rise of the absorption edge, or of the Fermi level over the valence edge, missed our check: for 10 donors in oxides and GaN, HSE06's was always above the measured one, by a median of 0.24 eV, or 82%, and the meta-GGAs' by 0.23 to 0.29 eV. It had the right order in 39 of the 41 pairs of one lab's samples that differ by over 0.05 eV. The gap's narrowing by carriers missed our check: for Si in β-Ga₂O₃ and Zn in GaAs, HSE06 gave only about 12% of that inferred from measurements, and the meta-GGAs about 5%. In our tests on F in ZnO and Al in Si, a cutoff of 620 eV with finer grids moved the meta-GGAs' change of gap, Fermi level and mass by at most 1%. For Al in 54 atoms of Si, a finer k-mesh moved HSE06's by 3%, 1% and under 1%. The array's shape matters. For 147 dopants in two shapes of cell, scaled to one concentration, r²SCAN's change of gap differed by a median of 0.012 eV (28% of it), and for one in ten by over 0.04 eV, or more than its own size. Between two shapes of cell, for 120 donors and acceptors in r²SCAN, the dopant's effect on the Fermi level differed by a median of 0.006 eV (2% of its depth), and for one in ten by over 0.04 eV (9%). Its effect on the mass differed by under 4% of the mass for nine in ten.", "HSE06, a screened hybrid": {"k_mesh": "3×3×3, through Γ", "spin": "It was started with a moment, and the array's moments are all parallel. An edge's level is the two spins' mean.", "outcome": "Each dopant gives 1 free electron to the host's conduction band, or 2.1×10²¹ cm⁻³.", "moment_bohr_magnetons": {"in_the_dopant's_sphere": 0.0, "in_its_neighbours'": -0.01}, "undoped_gap_eV": 3.307, "gap_change_eV": 0.181, "conduction_edge": {"shift_eV": -0.004, "weight_kept_percent": 94, "on_the_dopant_percent": 11.0, "minority_spin_over_majority_eV": 0.054}, "valence_edge": {"shift_eV": -0.185, "weight_kept_percent": 100, "on_the_dopant_percent": 0.0, "split_in_the_majority_spin_between": [{"shift_eV": -0.323, "weight_percent": 27}, {"shift_eV": -0.129, "weight_percent": 73}], "minority_spin_over_majority_eV": -0.009}, "free_electrons": {"with_the_dopant": {"fermi_level_above_the_conduction_edge_eV": 0.279, "fermi_level_above_the_valence_edge_eV": 3.767, "optical_mass_in_electron_masses": 0.679, "unscreened_plasma_energy_eV": 2.06}, "undoped_in_a_uniform_background": {"gap_change_eV": 0.125, "fermi_level_above_the_conduction_edge_eV": 0.262, "optical_mass_in_electron_masses": 0.713, "unscreened_plasma_energy_eV": 2.01}, "undoped_with_rigid_bands": {"fermi_level_above_the_conduction_edge_eV": 0.242, "optical_mass_in_electron_masses": 0.727, "unscreened_plasma_energy_eV": 1.99, "states_at_the_fermi_level_per_eV_cm3": 1.5e+22}}, "band_at_the_fermi_surface": {"slope_over_the_undoped_band's": 1.07, "at_each_pair_of_k_points": [1.04, 1.09], "with_only_the_seven_nearest_put_down_to_the_array": 1.07, "with_the_array's_own_slowing": 1.07, "weight_kept_percent": 98, "on_the_dopant_percent": 7.1, "mostly_in_its_shell": "d", "on_the_replaced_atom_when_undoped_percent": 12.0}, "scattering_potential_for_electrons_eV_ang3": 21.0, "dopant's_own_levels": [{"shell": "d", "lies": "in the conduction band", "spin": "majority", "mean_eV": 6.35, "range_eV": [6.33, 6.36], "filled_percent": 0, "on_the_dopant_percent": 54}, {"shell": "d", "lies": "in the conduction band", "spin": "minority", "mean_eV": 6.37, "range_eV": [6.34, 6.37], "filled_percent": 0, "on_the_dopant_percent": 53}, {"shell": "d", "lies": "in the conduction band", "spin": "majority", "mean_eV": 6.75, "range_eV": [6.74, 6.76], "filled_percent": 0, "on_the_dopant_percent": 49}], "energies_looked_at_eV": [-1.1, 6.8]}, "r²SCAN, a meta-GGA": {"k_mesh": "6×6×6, shifted off Γ", "spin": "It was started with a moment, and lost it.", "outcome": "Each dopant gives 1 free electron to the host's conduction band, or 2.1×10²¹ cm⁻³.", "undoped_gap_eV": 2.279, "gap_change_eV": 0.249, "conduction_edge": {"shift_eV": 0.072, "weight_kept_percent": 98, "on_the_dopant_percent": 9.3}, "valence_edge": {"shift_eV": -0.178, "weight_kept_percent": 99, "on_the_dopant_percent": 0.0, "split_between": [{"shift_eV": -0.321, "weight_percent": 27}, {"shift_eV": -0.123, "weight_percent": 72}]}, "free_electrons": {"with_the_dopant": {"fermi_level_above_the_conduction_edge_eV": 0.241, "fermi_level_above_the_valence_edge_eV": 2.769, "optical_mass_in_electron_masses": 0.751, "unscreened_plasma_energy_eV": 1.96}, "undoped_in_a_uniform_background": {"gap_change_eV": 0.177, "fermi_level_above_the_conduction_edge_eV": 0.227, "optical_mass_in_electron_masses": 0.789, "unscreened_plasma_energy_eV": 1.91}, "undoped_with_rigid_bands": {"fermi_level_above_the_conduction_edge_eV": 0.22, "optical_mass_in_electron_masses": 0.782, "unscreened_plasma_energy_eV": 1.92, "states_at_the_fermi_level_per_eV_cm3": 1.6e+22}, "rigid_bands'_change_with_spin_orbit_coupling": {"fermi_level's_depth_eV": 0.01, "optical_mass_percent": 0}}, "band_at_the_fermi_surface": {"slope_over_the_undoped_band's": 1.04, "at_each_pair_of_k_points": [1.02, 1.05], "with_only_the_seven_nearest_put_down_to_the_array": 1.04, "with_the_array's_own_slowing": 1.04, "weight_kept_percent": 99, "on_the_dopant_percent": 6.4, "mostly_in_its_shell": "d", "on_the_replaced_atom_when_undoped_percent": 12.0}, "scattering_potential_for_electrons_eV_ang3": 10.0, "dopant's_own_levels": [{"shell": "d", "lies": "in the conduction band", "mean_eV": 5.38, "range_eV": [5.0, 5.76], "filled_percent": 0, "on_the_dopant_percent": 57}], "energies_looked_at_eV": [-1.1, 5.6], "notes": ["It may also have a state with a moment, as another method does. Their energies weren't compared."]}, "TASK, a meta-GGA made for band gaps": {"k_mesh": "6×6×6, shifted off Γ", "spin": "It was started with a moment, and the array's moments are all parallel. An edge's level is the two spins' mean.", "outcome": "Each dopant gives 1 free electron to the host's conduction band, or 2.1×10²¹ cm⁻³.", "moment_bohr_magnetons": {"in_the_dopant's_sphere": -0.01, "in_its_neighbours'": 0.01}, "undoped_gap_eV": 2.708, "gap_change_eV": 0.292, "conduction_edge": {"shift_eV": 0.108, "weight_kept_percent": 98, "on_the_dopant_percent": 8.8, "minority_spin_over_majority_eV": 0.047}, "valence_edge": {"shift_eV": -0.184, "weight_kept_percent": 99, "on_the_dopant_percent": 0.0, "split_in_the_majority_spin_between": [{"shift_eV": -0.33, "weight_percent": 31}, {"shift_eV": -0.11, "weight_percent": 68}], "minority_spin_over_majority_eV": -0.011}, "free_electrons": {"with_the_dopant": {"fermi_level_above_the_conduction_edge_eV": 0.221, "fermi_level_above_the_valence_edge_eV": 3.222, "optical_mass_in_electron_masses": 0.773, "unscreened_plasma_energy_eV": 1.93}, "undoped_in_a_uniform_background": {"gap_change_eV": 0.203, "fermi_level_above_the_conduction_edge_eV": 0.21, "optical_mass_in_electron_masses": 0.805, "unscreened_plasma_energy_eV": 1.89}, "undoped_with_rigid_bands": {"fermi_level_above_the_conduction_edge_eV": 0.203, "optical_mass_in_electron_masses": 0.801, "unscreened_plasma_energy_eV": 1.9, "states_at_the_fermi_level_per_eV_cm3": 1.7e+22}}, "band_at_the_fermi_surface": {"slope_over_the_undoped_band's": 1.04, "at_each_pair_of_k_points": [1.03, 1.04], "with_only_the_seven_nearest_put_down_to_the_array": 1.03, "with_the_array's_own_slowing": 1.03, "weight_kept_percent": 99, "on_the_dopant_percent": 6.3, "mostly_in_its_shell": "d", "on_the_replaced_atom_when_undoped_percent": 12.0}, "scattering_potential_for_electrons_eV_ang3": 8.0, "dopant's_own_levels": [{"shell": "d", "lies": "in the conduction band", "spin": "majority", "mean_eV": 5.88, "range_eV": [5.55, 6.28], "filled_percent": 0, "on_the_dopant_percent": 59}, {"shell": "d", "lies": "in the conduction band", "spin": "minority", "mean_eV": 5.9, "range_eV": [5.57, 6.29], "filled_percent": 0, "on_the_dopant_percent": 60}], "energies_looked_at_eV": [-1.1, 6.1]}, "LAK, a meta-GGA made for gaps and bonding": {"k_mesh": "6×6×6, shifted off Γ", "spin": "It was started with a moment, and lost it.", "outcome": "Each dopant gives 1 free electron to the host's conduction band, or 2.1×10²¹ cm⁻³.", "undoped_gap_eV": 2.488, "gap_change_eV": 0.261, "conduction_edge": {"shift_eV": 0.078, "weight_kept_percent": 98, "on_the_dopant_percent": 8.9}, "valence_edge": {"shift_eV": -0.183, "weight_kept_percent": 99, "on_the_dopant_percent": 0.0, "split_between": [{"shift_eV": -0.329, "weight_percent": 28}, {"shift_eV": -0.126, "weight_percent": 72}]}, "free_electrons": {"with_the_dopant": {"fermi_level_above_the_conduction_edge_eV": 0.233, "fermi_level_above_the_valence_edge_eV": 2.982, "optical_mass_in_electron_masses": 0.784, "unscreened_plasma_energy_eV": 1.92}, "undoped_in_a_uniform_background": {"gap_change_eV": 0.181, "fermi_level_above_the_conduction_edge_eV": 0.221, "optical_mass_in_electron_masses": 0.823, "unscreened_plasma_energy_eV": 1.87}, "undoped_with_rigid_bands": {"fermi_level_above_the_conduction_edge_eV": 0.214, "optical_mass_in_electron_masses": 0.817, "unscreened_plasma_energy_eV": 1.88, "states_at_the_fermi_level_per_eV_cm3": 1.7e+22}}, "band_at_the_fermi_surface": {"slope_over_the_undoped_band's": 1.04, "at_each_pair_of_k_points": [1.03, 1.05], "with_only_the_seven_nearest_put_down_to_the_array": 1.04, "with_the_array's_own_slowing": 1.04, "weight_kept_percent": 99, "on_the_dopant_percent": 6.3, "mostly_in_its_shell": "d", "on_the_replaced_atom_when_undoped_percent": 12.0}, "scattering_potential_for_electrons_eV_ang3": 9.0, "dopant's_own_levels": [{"shell": "d", "lies": "in the conduction band", "mean_eV": 5.56, "range_eV": [5.21, 5.95], "filled_percent": 0, "on_the_dopant_percent": 58}], "energies_looked_at_eV": [-1.1, 5.8], "notes": ["It may also have a state with a moment, as another method does. Their energies weren't compared."]}}, "run_times": ["PBEsol relaxation of a doped cell in VASP, 6 runs (80 atoms): 466 to 1,571 s each on 16 vCPUs (AMD EPYC, Intel Xeon).", "r²SCAN relaxation of a doped cell in VASP, 3 runs (80 atoms): 917 to 9,262 s each on 32 vCPUs (AMD EPYC, Intel Xeon).", "r²SCAN relaxation of a doped cell in VASP (40 atoms): 442 s on 16 vCPUs (Intel Xeon).", "r²SCAN stress of the doped cell in VASP (40 atoms): 404 s on 16 vCPUs (AMD EPYC).", "r²SCAN stress of the undoped cell in VASP (40 atoms): 393 s on 16 vCPUs (AMD EPYC).", "r²SCAN bands of the doped cell in VASP (40 atoms): 406 s on 16 vCPUs (Intel Xeon).", "r²SCAN bands of the undoped cell in VASP (40 atoms): 291 s on 16 vCPUs (AMD EPYC).", "r²SCAN bands of the undoped cell with carriers in a uniform background in VASP (40 atoms): 256 s on 16 vCPUs (AMD EPYC).", "TASK bands of the doped cell in VASP (40 atoms): 1,691 s on 16 vCPUs (Intel Xeon).", "TASK bands of the undoped cell in VASP (40 atoms): 344 s on 16 vCPUs (AMD EPYC).", "TASK bands of the undoped cell with carriers in a uniform background in VASP (40 atoms): 727 s on 16 vCPUs (AMD EPYC).", "LAK bands of the doped cell in VASP (40 atoms): 620 s on 16 vCPUs (Intel Xeon).", "LAK bands of the undoped cell in VASP (40 atoms): 421 s on 16 vCPUs (AMD EPYC).", "LAK bands of the undoped cell with carriers in a uniform background in VASP (40 atoms): 198 s on 16 vCPUs (AMD EPYC).", "HSE06 bands of the doped cell in VASP (40 atoms): 3,795 s on 32 vCPUs (Intel Xeon).", "HSE06 bands of the undoped cell in VASP (40 atoms): 2,588 s on 32 vCPUs (AMD EPYC).", "HSE06 bands of the undoped cell with carriers in a uniform background in VASP (40 atoms): 2,263 s on 32 vCPUs (Intel Xeon)."]}